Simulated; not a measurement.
{"formula": "Mg2GaSbN4", "space_group": "Pmn2_1", "property": "surface energy and band edges", "of": {"face": "(0 0 1)", "terminations": ["half a plane of N, with Mg2GaSb at 0.62 Å beneath it as cut", "half a plane of N, with Mg2GaSb at 2.03 Å beneath it as cut"]}, "method": {"name": "r²SCAN on a slab, with HSE06 for the band edges that are marked so", "program": "dft", "known_error": "We haven't tested such a face's values against measurement."}, "notes": ["The surface stress is rough: in our test on one face of a metal, it went from 0.8 to 1.9 N/m with the mesh and the thickness.", "The cut leaves half of one plane on each side, and a face that ends in a whole plane can have very different values.", "The cut breaks 10.4 Mg–N (2.06 to 2.10 Å), 7.8 Sb–N (1.98 to 2.01 Å) and 2.6 Ga–N (1.98 Å) bonds per nm², for the two new faces together.", "The slab's two sides differ, so its energy and stress are their means, and any pair of numbers is in the order of the terminations.", "The slab is bare and stoichiometric. A learned potential (PET-OMat) chose its cut and starting positions, from which r²SCAN relaxed it, with its middle held. A reconstruction may have been missed.", "The values leave out spin–orbit coupling.", "The remaining notes are on the crystal's structure and ground state.", "The gap in r²SCAN is typically 20 to 30% too narrow, by our tests."], "caution": "Some of these results are doubtful; see the notes after them.", "values": {"mean_surface_energy_J_per_m2": 1.6, "ionisation_energy_eV": null, "electron_affinity_eV": null, "mean_tensile_surface_stress_averaged_over_directions_N_per_m": -0.5, "outer_atoms_move_out_from_slab_middle_A": [{"N": -0.12}, {"N": {"least": 0.17, "greatest": 1.15}}]}, "structure": {"cell": {"a": 6.55, "b": 5.872, "c": 5.34}, "sites": [["Mg", "4b", 0.2497, 0.1658, 0], ["Ga", "2a", 0, 0.3377, 0.4949], ["Sb", "2a", 0, 0.6579, 0.9945], ["N", "2a", 0, 0.3436, 0.1298], ["N", "2a", 0, 0.6499, 0.6212], ["N", "4b", 0.2482, 0.1757, 0.6063]], "relaxed_in": "r²SCAN", "starting_structure": "a calculated one from the Alexandria database", "slab": {"atoms": 48, "thickness_A": 16.0, "surface_cell": {"a": 5.87, "b": 6.55, "gamma": 90.0}}}, "ground_state": {"method": "r²SCAN", "program": "dft", "energy_above_hull_meV_per_atom": 3, "magnetic_order": "none"}, "notes_on_the_results": {"notes": ["Once relaxed, the slab seems to have an electric field inside, which tilts its levels from one face to the other. So its levels are unreliable, and aren't given as values.", "Relaxing forms new N–N bonds of 1.11 Å.", "It moves N atoms by up to 3.5 Å, so the values are of a face that has rearranged, and may no longer end as it was cut.", "The slab has no gap, because its faces have states of their own or charge passes between them. Moments or a larger reconstruction could open a gap and lower the energy.", "The surface stress isn't converged with thickness: a thinner slab gives -1.0 N/m."]}, "run_times": {"this_property": ["The learned potential PET-OMat, first guess at the structure, which DFT may not use (16 atoms): 10 s on 4 vCPUs (Intel Xeon).", "The learned potential PET-OMat, screening and relaxations of candidate slabs, 4 runs (at most 128 atoms): from 71 s (1 face) to 8.5 min (13 faces) on 16 vCPUs (AMD EPYC), summing to 13 min.", "r²SCAN relaxation in a fixed cell (32 atoms, 9 k-points, cell with vacuum, 4 steps): 34 s on 4 vCPUs (Intel Xeon 6975P-C).", "r²SCAN single point, 5 runs: from 12 s (16 atoms, 80 k-points) to 2.3 min (16 atoms, 1,100 k-points) on 4 vCPUs, summing to 4.9 min.", "r²SCAN relaxation in a fixed cell, 6 runs (cell with vacuum): from 17 s (48 atoms, 9 k-points, 4 steps) to 2.1 min (48 atoms, 42 k-points, 8 steps) on 16 vCPUs, summing to 4.8 min.", "r²SCAN single point, 10 runs (cell with vacuum): from 18 s (32 atoms, 16 k-points) to 2.3 min (48 atoms, 90 k-points) on 16 vCPUs (AMD EPYC), summing to 9.9 min.", "r²SCAN single point, 4 runs: from 14 s (16 atoms, 80 k-points) to 30 s (48 atoms, 6 k-points, cell with vacuum) on 4 vCPUs (AMD EPYC), summing to 79 s.", "r²SCAN single point with band energies, 2 runs (bands at 22 k-points, cell with vacuum): 44 s (48 atoms, 16 k-points) and 88 s (80 atoms, 12 k-points) on 16 vCPUs (AMD EPYC).", "r²SCAN single point with band energies, 2 runs (16 atoms, bands at 1 k-point): 10 s (36 k-points) and 11 s (54 k-points) on 4 vCPUs (AMD EPYC).", "HSE06 single point with band energies (16 atoms, 54 k-points, bands at 2 k-points): 20 s on 16 vCPUs (AMD EPYC).", "HSE06 single point, 3 runs (cell with vacuum): from 44 s (32 atoms, 6 k-points) to 1.9 min (32 atoms, 16 k-points) on 16 vCPUs (AMD EPYC), summing to 3.8 min.", "Together these used 9.6 vCPU-hours.", "These runs were for 4 cuts of its faces together."]}}